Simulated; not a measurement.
{"formula": "InPuSn2Cl8", "space_group": "P-1", "property": "electric field gradients and quadrupole couplings", "method": {"name": "r²SCAN+U (U = 1 eV on Pu)", "program": "dft", "known_error": "In our tests on 74 crystals, none a known magnet or with a U, 83 quadrupole couplings lay typically 10% from the measured ones, but small ones can be far off, and in four salts with nearly degenerate d orbitals Fe's Mössbauer splittings were mostly 1.6 to 3 times too large."}, "notes": ["The gradients are for atoms at rest. Vzz is the tensor's principal value of largest size. A coupling is the size of eQVzz/h, for the isotope's tabulated quadrupole moment Q (Stone, IAEA, INDC(NDS)-0833, 2021). A site's number counts its element's sites in the structure's order.", "Spin–orbit coupling is left out, which can move the gradients at and beside In, Pu and Sn. In our tests it moved some heavy elements' by next to nothing, and Bi's in Bi₂Se₃ by over half.", "The gradients are those of the magnetic state, whose order, uneven filling of the orbitals or slight distortion can give a site a gradient or an asymmetry that the structure's symmetry forbids. Where it makes a site's atoms differ, the largest is given. An NQR line leaves out the hyperfine field of that order, which would split it.", "The remaining notes are on the crystal's structure and ground state.", "r²SCAN+U can choose the wrong magnetic order, or give one to a crystal that really has none."], "caution": "Some of these results are doubtful; see the notes after them.", "values": {"sites": {"In": {"Vzz_1e21_V_per_m2": -3.11, "asymmetry": 0.55, "isotope": "115In", "quadrupole_coupling_size_MHz": 58.0, "highest_NQR_line_MHz": 9.42}, "Pu": {"Vzz_1e21_V_per_m2": null}, "Sn": {"Vzz_1e21_V_per_m2": -15.0, "asymmetry": 0.27}, "Cl1": {"Vzz_1e21_V_per_m2": 6.59, "asymmetry": 0.87, "Vzz_axis": "at 25° to its shortest bond (to Pu)", "isotope": "35Cl", "quadrupole_coupling_size_MHz": 13.0, "highest_NQR_line_MHz": 7.29}, "Cl2": {"Vzz_1e21_V_per_m2": 6.48, "asymmetry": 0.86, "Vzz_axis": "at 33° to its shortest bond (to Pu)", "isotope": "35Cl", "quadrupole_coupling_size_MHz": 12.8, "highest_NQR_line_MHz": 7.14}, "Cl3": {"Vzz_1e21_V_per_m2": 9.71, "asymmetry": 0.49, "Vzz_axis": "towards a neighbouring Sn", "isotope": "35Cl", "quadrupole_coupling_size_MHz": 19.2, "highest_NQR_line_MHz": 9.97}, "Cl4": {"Vzz_1e21_V_per_m2": 11.7, "asymmetry": 0.19, "Vzz_axis": "towards a neighbouring Sn", "isotope": "35Cl", "quadrupole_coupling_size_MHz": 23.2, "highest_NQR_line_MHz": 11.7}}}, "structure": {"cell": {"a": 6.196, "b": 6.773, "c": 9.24, "alpha": 85.88, "beta": 87.06, "gamma": 89.41}, "sites": [["In", "1a", 0, 0, 0], ["Pu", "1b", 0, 0, 0.5], ["Sn", "2i", 0.5147, 0.4988, 0.2462], ["Cl", "2i", 0.2196, 0.8248, 0.2812], ["Cl", "2i", 0.2631, 0.8688, 0.7161], ["Cl", "2i", 0.2568, 0.3375, 0.4612], ["Cl", "2i", 0.267, 0.3675, 0.068]], "relaxed_in": "r²SCAN+U (U = 1 eV on Pu)", "starting_structure": "a calculated one from the Alexandria database"}, "ground_state": {"method": "r²SCAN+U", "program": "dft", "energy_above_hull_meV_per_atom": 57, "magnetic_order": "ferromagnetic", "kind_of_order_is_decided_in_this_method": false}, "notes_on_the_results": {"notes": ["In 10²¹ V/m², Vzz comes out as +13.6 (asymmetry 0.64) at Pu. That isn't given as a value, since the f shell may be partly filled, and this calculation can't be relied on for which of its orbitals are filled.", "By Löwdin's projections, Cl1's p orbital along the axis of Vzz holds 1.72 electrons, and the two across it 1.85 each on average; Cl3's p orbital along the axis of Vzz holds 1.69 electrons, and the two across it 1.87 each on average; Cl4's p orbital along the axis of Vzz holds 1.65 electrons, and the two across it 1.90 each on average. These counts move charge from anions to cations, so they compare only between sites with like neighbours, and to about 0.03 electron. In our tests such counts followed large changes of a gradient, but not always those of about 10%.", "Where the asymmetry is near 1, Vzz's sign and axis say little.", "The remaining notes are on the crystal's structure and ground state.", "The ground state's moments on plutonium are the spins alone, without the orbital moments that spin–orbit coupling brings. The real moments on plutonium, and their order, may be quite different, or they may vanish.", "The magnetic order is undecided, since the lowest states are too close to rank with confidence.", "The gap depends on the order: in r²SCAN+U and on the same k-points, another state, with opposed spins and no net moment, has a gap that is 0.08 eV wider.", "The electrons with a U may settle in several states, and this is the lowest that a search found in this cell."]}, "run_times": {"this_property": ["r²SCAN+U single point with electric field gradients (12 atoms, 96 k-points, spin-polarised): 26 s on 16 vCPUs (AMD EPYC).", "r²SCAN+U single point (12 atoms, 96 k-points, spin-polarised): 1.9 min on 16 vCPUs (Intel Xeon).", "Together these used 38 vCPU-minutes."]}}